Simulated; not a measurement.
{"formula": "KBr", "space_group": "Fm-3m", "property": "sound speeds, the Debye temperature, and rough estimates of the thermal conductivity", "method": {"name": "Christoffel's equation for sound, starting from the crystal as relaxed in PBEsol", "program": "dft", "run_in": "PBEsol", "by_quantity": ["Debye temperature, longitudinal speed of sound, transverse speed of sound: PBEsol, from the elastic constants"], "in_general": "The elastic constants, from strained cells in the ground state's own method, give the speeds and the Debye temperature. Cahill's model gives the conductivity of a glass, and Slack's formula a rough one for the crystal, with no scattering calculated and the anharmonicity guessed from Poisson's ratio. In our test on 51 measured crystals, with r²SCAN's elastic constants, Slack's was typically off by a factor of 2.6, either way. The ground state's own program gives the stresses. Our own scripts fit the elastic constants to them, and apply the published formulas."}, "values": {"longitudinal_sound_speed_of_a_polycrystal_in_km/s": 3.06, "shear_sound_speed_of_a_polycrystal_in_km/s": 1.7, "Debye_mean_of_the_sound_speeds_in_km/s": 1.83, "highest_sound_speed_in_any_direction_in_km/s": 3.61, "lowest_sound_speed_in_any_direction_in_km/s": 1.34, "acoustic_impedance_of_a_polycrystal_in_MRayl": 8.6, "Debye_temperature_from_the_elastic_constants_in_K": 167, "least_lattice_thermal_conductivity_at_300_K_by_Cahill's_model_in_W/(m_K)": 0.33, "lattice_thermal_conductivity_at_300_K_by_Slack's_formula_in_W/(m_K)": 2.3}, "structure": {"cell": {"a": 6.551}, "sites": [["K", "4a", 0, 0, 0], ["Br", "4b", 0.5, 0.5, 0.5]], "relaxed_in": "PBEsol", "starting_structure": "a measured one from the Crystallography Open Database"}, "notes_on_the_results": {"notes": ["Sound, from the elastic constants by the DFT code's PBEsol: in a polycrystal 3.06 km/s lengthwise and 1.70 in shear, from a bulk modulus of 15.4 GPa, a shear modulus of 8.2 GPa and a density of 2.81 g/cm³. Its acoustic impedance is 8.6 MRayl.", "The three waves' speeds in km/s are 3.61, 1.34 and 1.34 along a. Over all directions they range from 1.34 to 3.61.", "Debye temperature: 167 K, from a mean speed of 1.83 km/s, which is over the single crystal's directions and weights the slowest waves most.", "Cahill's model gives 0.33 W/(m K) at 300 K for the conductivity that its lattice would have as a glass, which is roughly the least that it could have.", "Slack's formula gives 2.3 W/(m K) at 300 K, for 2 atoms in the primitive cell and a Grüneisen parameter of 1.63, which is only guessed from Poisson's ratio, 0.27. No scattering of phonons was calculated."]}, "run_times": {"this_calculation": ["PBEsol relaxation in a fixed cell for the elastic constants, 2 runs (2 atoms, 7×7×7 k-mesh, 1 step): 1 s each on 4 vCPUs (Intel Xeon)."]}}